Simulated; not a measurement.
{"formula": "MgSnAsP", "space_group": "I2_12_12_1", "property": "point defect", "of": {"defect": "As on P's site"}, "method": {"name": "HSE06 supercell at one k-point, with the atoms held where r²SCAN+rVV10 left them after a search in PBEsol, and corrected for its size", "program": "VASP 6.6.1, with our DFT code for the band gap and the permittivities, and pydefect 0.10.1 for the correction", "known_error": "This sort of defect wasn't checked systematically, but donors' levels deeper than 0.1 eV were 0.3 eV from measured ones on average, and anion vacancies' 0.5 eV."}, "notes": ["Charges from +2 to −2 were calculated, in a supercell of 48 atoms whose images lie 11.1 Å apart. There, at one mean-value k-point, away from Γ, VASP relaxed 17 defect structures with PBEsol, and then, with r²SCAN+rVV10, the best at each charge that the defect held. A relaxation stops, often at its first step in the second functional, once it is predicted to gain under 4 meV more in the first or 8 meV in the second, and that gain is counted. One that runs out of steps may have up to 50 meV left. The size correction (after Kumagai and Oba) uses a static permittivity of 10.9 to 11.8 by axis.", "An electron that might trap itself beside it wasn't sought. Only the nearest neighbours are listed, so longer bonds may be left out.", "The remaining notes are on the crystal's structure and ground state.", "The gap in r²SCAN+rVV10 is typically 20 to 30% too narrow, by our tests."], "values": {"host_band_gap_eV": 1.71, "stable_charges": [0], "transition_levels": []}, "structure": {"cell": {"a": 5.934, "b": 6.011, "c": 11.674}, "sites": [["Mg", "4c", 0, 0.25, 0.1169], ["Sn", "4c", 0, 0.25, 0.6235], ["As", "4a", 0.7562, 0, 0.25], ["P", "4b", 0.25, 0.9916, 0]], "relaxed_in": "r²SCAN+rVV10", "starting_structure": "a calculated one from the Open Quantum Materials Database"}, "ground_state": {"method": "r²SCAN+rVV10", "program": "our DFT code", "energy_above_hull_meV_per_atom": 3, "magnetic_order": "none"}, "notes_on_the_results": {"notes": ["VASP then ran HSE06 on one of the defect's structures and on the perfect cell, with the atoms held. Those are the states that were stable in r²SCAN or might become so, and the hybrid hasn't tested any other charge. The valence-band top is the perfect cell's highest level, moved by r²SCAN's step from its k-point to the true top, and the gap of 1.7 eV is HSE06's by our DFT code. These values leave out spin–orbit coupling, which narrows the ground state's gap by 0.04 eV.", "The defect is neutral at every Fermi level, with no level found in the gap. No positive state was found to be stable in the gap. No negative state was found to be stable in the gap.", "Counting from the valence-band top, the study from r²SCAN+rVV10's energies, in the same gap, has no level in the gap.", "At a charge of 0, it has 2 Sn at 2.60 Å and 2 Mg at 2.61 Å, where P had 2 Sn at 2.53 Å and 2 Mg at 2.54 Å."]}, "run_times": {"this_property": ["Our DFT code, r²SCAN single point, 2 runs (8 atoms): 4 s (48 k-points) and 14 s (200 k-points) on 4 vCPUs.", "Our DFT code, r²SCAN single point with band energies, 3 runs (8 atoms): from 5 s (5×5×5 k-mesh, bands at 4 k-points) to 22 s (48 k-points, bands at 76 k-points) on 4 vCPUs, summing to 41 s.", "Our DFT code, HSE06 single point with band energies (8 atoms, 75 k-points, bands at 3 k-points): 69 s on 16 vCPUs (AMD EPYC).", "Our DFT code, r²SCAN DFPT Γ-point phonons, permittivity and Born charges with their ground state (8 atoms, 135 k-points, 540-point k-mesh for the density and further k-points of its own for the field's response): 82 s on 16 vCPUs (AMD EPYC).", "pydefect, finite-size charge corrections, 16 runs: 2 to 3 s each on 4 vCPUs, summing to 36 s.", "Its runs, timed or not, include those on the perfect crystal, and the semilocal search for the defect's structures."]}}